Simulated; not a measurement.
{"property": "core-level binding energies and their shifts (XPS)", "surface": "Ir(111), with a quarter layer of O in fcc hollows (2×2)", "species": "O3 (ozone), adsorbed whole. 1 of its O is bonded to 1 Ir of the surface; 1 of its O is bonded to 2 Ir of the surface.", "structure_from": "r²SCAN+rVV10 in our DFT code relaxed it, after a search with a learned potential. It's the lowest structure found in which the adsorbate stays whole, but the search also met a lower product of a reaction. In that functional it lies at -2.77 eV from the clean slab and the free adsorbate.", "series": ["Core levels after adsorption of oxidants on Ir(111), with a quarter layer of O in fcc hollows (2×2), changing the oxidant", "Core levels after adsorption of O3 on metals with adsorbed O, changing the metal, with its usual cover of O"], "slab": "The slab was cut from the bulk crystal, with 4 atomic layers. The lowest 2 are held at the bulk's places. Here its cell has 64 Ir and 7 O in all, on 1.02 nm², which makes 0.98 of the added species per nm².", "definition": "A binding energy is the energy that takes one electron out of that atom's core shell, with the other electrons relaxed and the nuclei held, as in the main line of an X-ray photoelectron spectrum (XPS). It counts from the Fermi level. For a shift from a gas, the clean face's work function is added. A shift is this line less the other, so that a positive one is a higher binding energy. Its initial-state part is the change in the depth of the shell's Kohn–Sham level without a hole, and its final-state part is the rest, which is negative where the hole is better screened. Satellites, multiplets and vibrations are left out.", "method": "Plane-wave PAW DFT in VASP 6.6.1, in r²SCAN, RPBE and PBEsol, all on that one structure, with a cutoff of 450 eV, real-space projectors, Gaussian smearing of 0.15 eV, a shifted 3×3 mesh, and the Coulomb kernel cut off across the vacuum. The PAW files are Ir and O. Each energy is the difference of two self-consistent total energies, with and without the hole (ΔSCF). The hole is spherical and has no spin, and the rest of the core is frozen. The runs have no spin. The electron goes to the Fermi level. Our own classical correction, for a charge and its mirror image with the calculated dipole, takes out the repulsion of the hole's periodic images. Charges are Bader's, from critic2, and count the hole's own. They're only a rough guide to a shift, since a hole makes its atom's basin swell, and the border between two atoms of one element moves easily. So a species' gain of Bader electrons overstates what the hole draws from the slab, most of all where its atom is bonded to the surface. A bond here is a distance within about 0.4 Å of the sum of two covalent radii.", "scale": "The calculation gives only differences, so each functional is made to match one measured line of each element, which no shift depends on: O 1s at 539.9 eV in H2O gas (as given by Ozaki et al., 2016); Ir 4f7/2 at 60.8 eV from the Fermi level in iridium (as given by the X-Ray Data Booklet).", "known_errors": "Our lab check was on faces of metals, clean and with atoms or small molecules. r²SCAN missed 19 measured shifts of the substrate's own top atoms by 0.07 eV on average, or 20% of their mean size (RPBE by 0.06 eV and PBEsol by 0.06 eV), and by 0.1 at most, and had the right sign in 15 of the 15 of 0.2 eV or more. It missed 34 binding energies by 0.20 eV on average, or 0.05% (RPBE by 0.26 eV and PBEsol by 0.27 eV), and by 0.7 at most. In a change of those from one species or surface to another it missed by 0.29 eV, or 23% of the changes' mean size. That met our own marks. On the molecules by which we chose the PAW files, r²SCAN's shifts differed on average from those of all-electron PySCF, whose whole core relaxes, by 0.03 eV for O (2%; 8 molecules; 0.05 eV in the final-state part alone). No all-electron calculation has tested the frozen core of Ir. In tests on Al, Cu or Ru, a line moved by 0.02 eV on average and 0.07 at most with the holes twice as far apart, at the same coverage (6 holes, in PBEsol); by 0.01 eV on average and 0.02 at most with a finer k-mesh (6 holes, in PBEsol); by 0.04 eV on average and 0.14 at most with a cutoff of 600 eV and exact projectors (6 holes, in r²SCAN). At the top of a tall species the holes' distance moved one by 0.11 eV. No thicker slab of a metal was tested. No shift of a surface species from a free molecule was checked against measurements, and such a one also has the error of the face's vacuum level. The lines are for this coverage, and include the field of the species in the other cells. In three PBEsol tests outside metals, a quarter of the coverage moved a line by 0.14 to 0.37 eV, or 14 to 27% of the species' change to the vacuum level. A line also depends on its structure: bonds 0.02 Å shorter moved one molecule's Hf 4f by 0.22 eV.", "substrate": {"about": "Its own lines are of a hole in a supercell of 64 atoms of the bulk crystal, at the slab's calculated lattice. The scales' crystals have lattices of their own, so even a pure metal's line can differ a little from the one that sets its scale.", "binding_energy_eV": {"Ir 4f7/2": {"r²SCAN": 60.81, "RPBE": 60.81, "PBEsol": 60.81}}, "clean_face's_work_function_eV": {"r²SCAN": 5.71, "RPBE": 5.47, "PBEsol": 5.73}, "work_function_with_the_species_in_r²SCAN_eV": 5.93}, "lines": [{"line": "O 1s", "atom": "O1", "which_is": "O in O3, bonded to O, and to 2 Ir of the surface", "atoms_like_it_with_itself": 1, "bond_lengths_ang": {"O": [1.38], "surface Ir": [2.15, 2.16]}, "height_over_the_clean_face's_outermost_heavy_atom_ang": 0.6, "binding_energy_eV": {"r²SCAN": 531.63, "RPBE": 531.73, "PBEsol": 531.94}, "shifts": [{"from": "free O3's O bonded to O", "eV": {"r²SCAN": -4.41, "RPBE": -4.38, "PBEsol": -4.1}, "initial-state_part_in_r²SCAN_eV": 0.52, "final-state_part_in_r²SCAN_eV": -4.93}], "in_r²SCAN": {"bader_charge_without_and_with_the_hole_e": [-0.4, -0.3], "species'_gain_of_bader_electrons_with_the_hole": 0.82, "correction_for_the_hole's_images_already_included_eV": 0.0}}, {"line": "O 1s", "atom": "O2", "which_is": "O in O3, bonded to O, and to Ir of the surface", "atoms_like_it_with_itself": 1, "bond_lengths_ang": {"O": [1.43], "surface Ir": [1.94]}, "height_over_the_clean_face's_outermost_heavy_atom_ang": 0.7, "binding_energy_eV": {"r²SCAN": 530.67, "RPBE": 530.75, "PBEsol": 530.94}, "shifts": [{"from": "free O3's O bonded to O", "eV": {"r²SCAN": -5.37, "RPBE": -5.35, "PBEsol": -5.09}, "initial-state_part_in_r²SCAN_eV": -0.38, "final-state_part_in_r²SCAN_eV": -4.99}], "in_r²SCAN": {"bader_charge_without_and_with_the_hole_e": [-0.38, -0.3], "species'_gain_of_bader_electrons_with_the_hole": 0.82, "correction_for_the_hole's_images_already_included_eV": 0.0}}, {"line": "O 1s", "atom": "O3", "which_is": "O in O3, bonded to 2 O", "atoms_like_it_with_itself": 1, "bond_lengths_ang": {"O": [1.38, 1.43]}, "height_over_the_clean_face's_outermost_heavy_atom_ang": 1.4, "binding_energy_eV": {"r²SCAN": 532.61, "RPBE": 532.65, "PBEsol": 532.81}, "shifts": [{"from": "free O3's O bonded to 2 O", "eV": {"r²SCAN": -8.97, "RPBE": -8.91, "PBEsol": -8.71}, "initial-state_part_in_r²SCAN_eV": -3.65, "final-state_part_in_r²SCAN_eV": -5.32}], "in_r²SCAN": {"bader_charge_without_and_with_the_hole_e": [0.03, -0.01], "species'_gain_of_bader_electrons_with_the_hole": 0.88, "correction_for_the_hole's_images_already_included_eV": 0.0}}, {"line": "Ir 4f7/2", "atom": "Ir4", "which_is": "surface Ir bonded to O and 9 Ir, and to O of the species", "atoms_like_it_with_itself": 2, "bond_lengths_ang": {"O": [2.04], "Ir": "2.61 to 2.91", "species O": [2.16]}, "height_over_the_clean_face's_outermost_heavy_atom_ang": -1.1, "binding_energy_eV": {"r²SCAN": 61.0, "RPBE": 60.97, "PBEsol": 60.98}, "shifts": [{"from": "the substrate's own line", "eV": {"r²SCAN": 0.19, "RPBE": 0.17, "PBEsol": 0.17}, "initial-state_part_in_r²SCAN_eV": 0.13, "final-state_part_in_r²SCAN_eV": 0.06}], "in_r²SCAN": {"bader_charge_without_and_with_the_hole_e": [0.4, 0.22], "correction_for_the_hole's_images_already_included_eV": 0.0}}, {"line": "Ir 4f7/2", "atom": "Ir5", "which_is": "surface Ir bonded to 9 Ir, and to O of the species", "atoms_like_it_with_itself": 1, "bond_lengths_ang": {"Ir": "2.69 to 2.76", "species O": [1.94]}, "height_over_the_clean_face's_outermost_heavy_atom_ang": -1.2, "binding_energy_eV": {"r²SCAN": 60.78, "RPBE": 60.78, "PBEsol": 60.79}, "shifts": [{"from": "the substrate's own line", "eV": {"r²SCAN": -0.03, "RPBE": -0.03, "PBEsol": -0.01}, "initial-state_part_in_r²SCAN_eV": -0.1, "final-state_part_in_r²SCAN_eV": 0.07}], "in_r²SCAN": {"bader_charge_without_and_with_the_hole_e": [0.24, 0.06], "correction_for_the_hole's_images_already_included_eV": 0.0}}], "agreement_of_the_functionals": {"shifts_whose_sign_they_agree_on": 4, "shifts_whose_sign_they_disagree_on": 0, "other_shifts_within_0.1_eV_of_zero_in_one_or_more": 1, "their_mean_span": "0.18 eV, or 5% of the shifts' mean size"}, "clean_face's_top_atoms'_binding_energies_in_r²SCAN_eV": ["O bonded to 3 Ir, 0.0 Å deep: 530.22", "Ir bonded to O and 9 Ir, 1.2 Å deep: 60.71", "Ir bonded to 9 Ir, 1.3 Å deep: 60.08", "Ir bonded to 12 Ir, 3.4 Å deep: 60.88"], "structure": {"about": "In Å, with z along the outward normal. The atoms with lines are numbered, and the rest of the species and the slab's nearest atoms follow.", "cell_ang": [[10.844, 0.0, 0.0], [-5.422, 9.391, 0.0], [0.0, 0.0, 20.0]], "atoms": ["O1 0.00 0.00 0.00", "O2 2.03 1.19 0.15", "O3 0.95 0.55 0.84", "Ir4 -0.69 1.12 -1.72", "Ir5 2.07 1.20 -1.79", "O -0.63 2.82 -0.61", "Ir 0.62 -1.14 -1.72", "Ir -2.01 -1.15 -1.82", "Ir -3.37 1.21 -1.85", "Ir 2.09 -0.34 -3.99", "Ir 0.75 1.98 -4.00", "Ir -0.63 -0.36 -4.00", "Ir 3.43 1.99 -4.01", "Ir -1.96 1.97 -3.98", "Ir 4.80 1.13 -1.78", "Ir 3.36 3.60 -1.78", "Ir 3.53 -1.12 -1.78", "Ir 0.79 3.63 -1.78", "Ir -2.07 3.60 -1.77", "O 2.12 -1.95 -0.61", "O 4.78 2.77 -0.59"]}, "run_times": ["the ground state of a slab in VASP, in PBEsol and then RPBE and then r²SCAN (71 atoms): 2,438 s on 16 vCPUs (AMD EPYC).", "a core hole of a slab in VASP, in PBEsol and then RPBE and then r²SCAN, 5 runs (71 atoms): 1,520 to 2,672 s each on 16 vCPUs (AMD EPYC, Intel Xeon)."]}